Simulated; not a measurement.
{"series": "Ions by the loss of tBu from Sn(tBu)X3, in the gas", "what_changes": "the ligand X", "about": "These values are gathered from the members' own records, and the series may have further members that aren't given here. A pair of members is compared in the methods that have both. The methods disagree on it if two put it in opposite orders, each by more than any stated margin, and it's otherwise too close to tell if one is within that margin. Signs are counted likewise. A percentage is null where the mean size is within the margin. Agreement between methods doesn't show that they're right.", "quantities": [{"quantity": "the threshold at 0 K of dissociative attachment, with the electron on what is lost, in eV", "methods_and_checks": ["A threshold is the least energy that an electron has to bring for the parts at rest, with no barrier or resonance calculated, and a negative one means that the step gives out energy. Single points in PySCF, in a triple-zeta basis with diffuse functions (quadruple zeta for CCSD(T)), on ωB97X-D3(BJ) structures, with a shared spin–orbit shift and, unless the value is vertical, zero-point energy. A member may never have been made. Each ion has the lowest form that any start reached. Other isomers weren't searched for, and may lie lower. Thresholds of attachment aren't checked against measurements."], "members": [{"member": "e⁻ + SnH3(tBu) → SnH3 + tBu⁻ (X = H)", "ωB97M-V": 2.62, "PBE0-D3(BJ)": 2.58, "r²SCAN-D4": 2.39, "B2GP-PLYP-D3(BJ)": 2.68, "CCSD(T)": 2.61}, {"member": "e⁻ + SnMe3(tBu) → SnMe3 + tBu⁻ (X = Me)", "ωB97M-V": 2.73, "PBE0-D3(BJ)": 2.66, "r²SCAN-D4": 2.45, "B2GP-PLYP-D3(BJ)": 2.75}, {"member": "e⁻ + Sn(tBu)(NMe2)3 → Sn(NMe2)3 + tBu⁻ (X = NMe2, dimethylamido)", "ωB97M-V": 2.43, "PBE0-D3(BJ)": 2.25, "r²SCAN-D4": 1.9, "B2GP-PLYP-D3(BJ)": 2.38}], "agreement": {"margin": 0.05, "all methods": {"on_each_member's_sign": {"agree": 3, "disagree": 0}, "on_each_pair's_order": {"agree": 3, "disagree": 0}}, "PBE0-D3(BJ) against ωB97M-V": {"on_each_member's_sign": {"agree": 3, "disagree": 0}, "on_each_pair's_order": {"agree": 3, "disagree": 0}, "mean_difference": -0.0967, "mean_absolute_difference_as_percent_of_the_mean_size": 3.7, "mean_absolute_difference_in_changes_between_members_as_percent_of_their_mean_size": 46.7}, "r²SCAN-D4 against ωB97M-V": {"on_each_member's_sign": {"agree": 3, "disagree": 0}, "on_each_pair's_order": {"agree": 3, "disagree": 0}, "mean_difference": -0.347, "mean_absolute_difference_as_percent_of_the_mean_size": 13.4, "mean_absolute_difference_in_changes_between_members_as_percent_of_their_mean_size": 100.0}, "B2GP-PLYP-D3(BJ) against ωB97M-V": {"on_each_member's_sign": {"agree": 3, "disagree": 0}, "on_each_pair's_order": {"agree": 3, "disagree": 0}, "mean_difference": 0.01, "mean_absolute_difference_as_percent_of_the_mean_size": 1.7, "mean_absolute_difference_in_changes_between_members_as_percent_of_their_mean_size": 36.7}}}, {"quantity": "the threshold at 0 K of dissociative ionisation, in eV", "methods_and_checks": ["A threshold is the least energy that an electron has to bring for the parts at rest, with no barrier or resonance calculated, and a negative one means that the step gives out energy. Single points in PySCF, in a triple-zeta basis with diffuse functions (quadruple zeta for CCSD(T)), on ωB97X-D3(BJ) structures, with a shared spin–orbit shift and, unless the value is vertical, zero-point energy. A member may never have been made. Each ion has the lowest form that any start reached. Other isomers weren't searched for, and may lie lower. The check that follows covers only the members that are marked as within it. On 16 measured thresholds of dissociative ionisation (of halomethanes, three hydrides and three carbonyls), ωB97M-V is off by a mean of 0.25 eV (2.1%), which passes the limit of 3% that was set beforehand, as do its trends."], "members": [{"member": "e⁻ + SnH3(tBu) → SnH3⁺ + tBu + 2 e⁻ (X = H)", "ωB97M-V": 10.05, "PBE0-D3(BJ)": 9.97, "r²SCAN-D4": 9.91, "B2GP-PLYP-D3(BJ)": 10.1, "CCSD(T)": 10.22}, {"member": "e⁻ + SnMe3(tBu) → SnMe3⁺ + tBu + 2 e⁻ (X = Me)", "ωB97M-V": 8.89, "PBE0-D3(BJ)": 8.71, "r²SCAN-D4": 8.62, "B2GP-PLYP-D3(BJ)": 8.9}, {"member": "e⁻ + Sn(tBu)(NMe2)3 → Sn(NMe2)3⁺ + tBu + 2 e⁻ (X = NMe2, dimethylamido)", "ωB97M-V": 8.57, "PBE0-D3(BJ)": 8.35, "r²SCAN-D4": 8.19, "B2GP-PLYP-D3(BJ)": 8.47}], "agreement": {"margin": 0.05, "all methods": {"on_each_member's_sign": {"agree": 3, "disagree": 0}, "on_each_pair's_order": {"agree": 3, "disagree": 0}}, "PBE0-D3(BJ) against ωB97M-V": {"on_each_member's_sign": {"agree": 3, "disagree": 0}, "on_each_pair's_order": {"agree": 3, "disagree": 0}, "mean_difference": -0.16, "mean_absolute_difference_as_percent_of_the_mean_size": 1.7, "mean_absolute_difference_in_changes_between_members_as_percent_of_their_mean_size": 9.5}, "r²SCAN-D4 against ωB97M-V": {"on_each_member's_sign": {"agree": 3, "disagree": 0}, "on_each_pair's_order": {"agree": 3, "disagree": 0}, "mean_difference": -0.263, "mean_absolute_difference_as_percent_of_the_mean_size": 2.9, "mean_absolute_difference_in_changes_between_members_as_percent_of_their_mean_size": 16.2}, "B2GP-PLYP-D3(BJ) against ωB97M-V": {"on_each_member's_sign": {"agree": 3, "disagree": 0}, "on_each_pair's_order": {"agree": 3, "disagree": 0}, "mean_difference": -0.0133, "mean_absolute_difference_as_percent_of_the_mean_size": 0.6, "mean_absolute_difference_in_changes_between_members_as_percent_of_their_mean_size": 10.1}}}, {"quantity": "the threshold at 0 K of dissociative attachment, with the electron on what remains, in eV", "methods_and_checks": ["A threshold is the least energy that an electron has to bring for the parts at rest, with no barrier or resonance calculated, and a negative one means that the step gives out energy. Single points in PySCF, in a triple-zeta basis with diffuse functions (quadruple zeta for CCSD(T)), on ωB97X-D3(BJ) structures, with a shared spin–orbit shift and, unless the value is vertical, zero-point energy. A member may never have been made. Each ion has the lowest form that any start reached. Other isomers weren't searched for, and may lie lower. Thresholds of attachment aren't checked against measurements."], "members": [{"member": "e⁻ + SnH3(tBu) → SnH3⁻ + tBu (X = H)", "ωB97M-V": 0.63, "PBE0-D3(BJ)": 0.51, "r²SCAN-D4": 0.32, "B2GP-PLYP-D3(BJ)": 0.72, "CCSD(T)": 0.71}, {"member": "e⁻ + SnMe3(tBu) → SnMe3⁻ + tBu (X = Me)", "ωB97M-V": 1.03, "PBE0-D3(BJ)": 0.94, "r²SCAN-D4": 0.71, "B2GP-PLYP-D3(BJ)": 1.05}, {"member": "e⁻ + Sn(tBu)(NMe2)3 → Sn(NMe2)3⁻ + tBu (X = NMe2, dimethylamido)", "ωB97M-V": -0.02, "PBE0-D3(BJ)": -0.11, "r²SCAN-D4": -0.4, "B2GP-PLYP-D3(BJ)": 0.02}], "agreement": {"margin": 0.05, "all methods": {"on_each_member's_sign": {"agree": 2, "disagree": 0, "too_close_to_tell": 1}, "on_each_pair's_order": {"agree": 3, "disagree": 0}}, "PBE0-D3(BJ) against ωB97M-V": {"on_each_member's_sign": {"agree": 2, "disagree": 0, "too_close_to_tell": 1}, "on_each_pair's_order": {"agree": 3, "disagree": 0}, "mean_difference": -0.1, "mean_absolute_difference_as_percent_of_the_mean_size": 17.9, "mean_absolute_difference_in_changes_between_members_as_percent_of_their_mean_size": 2.9}, "r²SCAN-D4 against ωB97M-V": {"on_each_member's_sign": {"agree": 2, "disagree": 0, "too_close_to_tell": 1}, "on_each_pair's_order": {"agree": 3, "disagree": 0}, "mean_difference": -0.337, "mean_absolute_difference_as_percent_of_the_mean_size": 60.1, "mean_absolute_difference_in_changes_between_members_as_percent_of_their_mean_size": 6.7}, "B2GP-PLYP-D3(BJ) against ωB97M-V": {"on_each_member's_sign": {"agree": 2, "disagree": 0, "too_close_to_tell": 1}, "on_each_pair's_order": {"agree": 3, "disagree": 0}, "mean_difference": 0.05, "mean_absolute_difference_as_percent_of_the_mean_size": 8.9, "mean_absolute_difference_in_changes_between_members_as_percent_of_their_mean_size": 6.7}}}]}